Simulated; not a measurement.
{"formula": "MoGe2", "space_group": "I4/mmm", "property": "optical response and colour of a metal", "method": {"name": "r²SCAN", "program": "dft", "known_error": "In our tests on 21 metals, its reflectance near 633 nm missed the measured one by 4 percentage points in the median, but by 19 to 28 in copper, TiN and AuAl₂, and in an earlier test by 38 in VN."}, "notes": ["The spectrum is that of independent particles, without local fields or spin–orbit coupling. The free electrons' damping isn't calculated, but taken as 0.1 eV. The transitions between bands are smeared by 0.1 eV, and their lifetimes, which would smooth peaks and dips, are left out.", "A reflectance is a flat surface's at normal incidence, and the colour is that of its mirror reflection in daylight. They and ε are means over polarisations. The film is free-standing and has that mean ε, and the sunlight is AM1.5G. The sphere is far smaller than the wavelength, and a value for a range is a mean over photon energy.", "The lowest plasmon is taken as the first energy at which ε₁ rises through zero with an ε₂ under 2, or under 5 if that zero is sharp. The strongest peak of energy loss can lie far higher. Over 8 eV ε₁ often grazes zero, so the plasmon can be many eV wide, and another zero could have counted. Its energy hasn't been tested against measurement.", "The remaining notes are on the crystal's structure and ground state.", "A real form can lie above another if it is made at high pressure or temperature. DFT can also misrank two forms, as r²SCAN puts rutile above anatase, and hcp Co above bcc."], "values": {"unscreened_plasma_energy_of_free_electrons_eV": 2.21, "least_unscreened_plasma_energy_over_polarisations_eV": 2.02, "polarisation_of_plasmon_and_onset": "along c", "lowest_plasmon_eV": 20.07, "interband_onset_eV": 0.72, "reflectance_percent": {"450 nm": 61, "550 nm": 56, "633 nm": 57, "650 nm": 58}, "permittivity_at_633_nm": {"ε1": 34, "ε2": 32}, "interband_ε2": {"0.5 eV": 3.3, "0.75 eV": 4.0, "1 eV": 5.4, "1.25 eV": 7.6, "1.5 eV": 7.0, "2 eV": 32, "3 eV": 44, "5 eV": 14}, "colour_CIELAB": {"L*": 80, "a*": 2, "b*": -4, "C*": 5}, "sunlight_absorbed_by_an_opaque_piece_percent": 47, "daylight_through_a_10_nm_film_percent": 12, "width_of_hyperbolic_range_eV": 0.0, "absorption_of_a_small_sphere_in_water_um2_per_um3": {"400 to 700 nm": 4.3, "700 to 1350 nm": 0.82}, "mean_interband_ε2_from_800_to_2500_nm": 5.6}, "structure": {"cell": {"a": 3.319, "c": 8.192}, "sites": [["Mo", "2a", 0, 0, 0], ["Ge", "4e", 0, 0, 0.3383]], "relaxed_in": "r²SCAN", "starting_structure": "a calculated one from the Materials Project"}, "ground_state": {"method": "r²SCAN", "program": "dft", "energy_above_hull_meV_per_atom": 47, "magnetic_order": "none"}, "notes_on_the_results": {"notes": ["The free electrons' plasma energy is 2.21 eV (2.0 across c and 2.6 along c). The plasmon is given for light polarised along c, where the crystal conducts best. That polarisation's ε₁ first rises through zero at 0.43 eV, but with an ε₂ of 8.1 that is too damped to count as a plasmon. The lowest zero that is sharp, or has little loss, is the plasmon at 20.07 eV.", "Up to 8 eV, the mean ε₂ of the transitions between bands has local peaks of 47 at 2.9 eV and 24 at 6.2 eV. For light polarised along c, the ε₂ of the transitions between bands first reaches 1 at 0.72 eV. A clear window, in which it stays under 1 just above the plasmon, is looked for only where the plasmon lies under 5 eV.", "At 633 nm, by axis, ε is 31 + 21i across c and 38 + 54i along c. Depending on the polarisation, it reflects 53% across c and 65% along c, a contrast of 11 points by the unrounded values.", "The absorption of a small sphere of it in water has no strong, clear peak between 0.5 and 5 eV, but rises to 34 μm² per μm³ by 5 eV. The sphere's plasmon needs ε₁ near −3.5 and a small ε₂.", "From 4.77 eV to 6.23 eV, ε₁ is negative for one polarisation and positive for another, and that is the widest of several such stretches. But to count as hyperbolic it has to be larger in size than ε₂ in both, and no such range is 0.05 eV wide. Within that stretch it comes nearest at 6.10 eV, where ε is −7.1 + 17i across c and 13 + 29i along c.", "The remaining notes are on the crystal's structure and ground state.", "The crystal lies 47 meV per atom above another structure of this formula, a measured one (COD 1528384) in space group Pnma."]}, "run_times": {"this_property": ["r²SCAN single point with independent-particle optics (3 atoms, 1,600 k-points, 20 empty bands): 5.1 min on 4 vCPUs (AMD EPYC)."]}}